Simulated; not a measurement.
{"formula": "BiF5", "space_group": "I4/m", "property": "point defect", "of": {"defect": "Mo on Bi's site"}, "method": {"name": "HSE06 supercell at one k-point, with the atoms held where r²SCAN+rVV10 left them after a search in PBEsol, and corrected for its size", "program": "VASP 6.6.1, with our DFT code for the band gap and the permittivities, and pydefect 0.10.1 for the correction", "known_error": "Twenty donors' levels were 0.13 eV from measured ones on average, but the eight deeper than 0.1 eV were 0.3 off and the worst 1.2."}, "notes": ["Charges from +1 to −1 were calculated, in a supercell of 60 atoms whose images lie 9.9 Å apart. There, at one mean-value k-point, away from Γ, VASP relaxed ten defect structures with PBEsol, and then, with r²SCAN+rVV10, the best at each charge that the defect held. A relaxation stops, often at its first step in the second functional, once it is predicted to gain under 4 meV more in the first or 8 meV in the second, and that gain is counted. One that runs out of steps may have up to 50 meV left. The size correction (after Kumagai and Oba) uses a static permittivity of 4.3 to 12.9 by axis.", "Only the nearest neighbours are listed, so longer bonds may be left out.", "In such a compound of Bi, HSE06's gap may be too wide as well as too narrow, and the levels' depths err with it.", "The remaining notes are on the crystal's structure and ground state.", "The gap of a halide in r²SCAN+rVV10 is typically 25 to 35% too narrow, by our tests."], "caution": "Some of these results are doubtful; see the notes after them.", "values": {"host_band_gap_eV": 4.11, "stable_charges": [1, 0], "further_charges_may_be_stable": true, "transition_levels": [{"charges": "+1/0", "above_valence_band_eV": null, "below_conduction_band_eV": null}]}, "structure": {"cell": {"a": 6.29, "c": 4.26}, "sites": [["Bi", "2a", 0, 0, 0], ["F", "2b", 0, 0, 0.5], ["F", "8h", 0.1019, 0.2955, 0]], "relaxed_in": "r²SCAN+rVV10", "starting_structure": "a measured one from the Crystallography Open Database"}, "ground_state": {"method": "r²SCAN+rVV10", "program": "our DFT code", "energy_above_hull_meV_per_atom": 0, "magnetic_order": "none"}, "notes_on_the_results": {"notes": ["VASP then ran HSE06 on two of the defect's structures and on the perfect cell, with the atoms held. Those are the states that were stable in r²SCAN or might become so, with any other spin that lay lowest in PBEsol but that neither of the two could hold, and the hybrid hasn't tested any other charge. The valence-band top is the perfect cell's highest level, moved by r²SCAN's step from its k-point to the true top, and the gap of 4.1 eV is HSE06's by our DFT code. These values leave out spin–orbit coupling, which widens the ground state's gap by 0.04 eV.", "As the Fermi level rises through the gap, the defect's charge goes from +1 to 0. (+1/0) isn't settled: at a charge of 0, the study in r²SCAN, with self-interaction taken out, traps its electron, and the hybrid binds it less than that study does, and by under 0.6 eV if at all, on a structure from that study. It isn't known whether the defect can turn negative.", "Counting from the valence-band top, the study from r²SCAN+rVV10's energies, in the same gap, has (+1/0) at 2.73 eV. That study's energy at a charge of 0 isn't plain r²SCAN's, whose self-interaction tends to spread a carrier. The trapped electron's energy is taken from its orbital, as calculated in the same structure without that carrier. Not all of that study's levels are settled.", "At a charge of +1, it has 6 F at 1.81 to 1.90 Å, where Bi had 6 F at 1.97 to 2.13 Å.", "With self-interaction taken out, the study in r²SCAN traps an electron 1.38 eV from the conduction-band bottom, at a charge of 0. Methods can differ by half an eV or more on such a carrier, even on one structure.", "Where Mo has a partly filled d or f shell, its levels are less sure, since its structures and spins come from semilocal functionals, and a hybrid too can misplace such a shell. At a charge of −1 the extra electrons spread widely from each of the search's usual starting structures that settled in PBEsol, whose conduction band lies too low. So four distorted starting structures were relaxed again at a k-point where that band lies 0.24 eV higher. None gave a settled structure with those electrons localised in the gap. A DX centre isn't ruled out.", "These further numbers aren't settled. A state at a charge of 0 isn't counted, since a carrier is bound less than in r²SCAN with its self-interaction taken out. If it is counted, then by HSE06's own states, at +1 and 0, (+1/0) lies 0.55 eV below the conduction-band bottom.", "No starting structure put a second electron into the first one's distortion, so a state with two may lie lower than any here, which would deepen its level or add one.", "The remaining notes are on the crystal's structure and ground state.", "Its volume ends 8% smaller than in the measured structure from which it began. The calculation leaves out thermal and zero-point expansion.", "Learned potentials relaxed some other structures of this formula and put them higher, and DFT didn't calculate them, so one may still be lower."]}, "run_times": {"this_property": ["Our DFT code, r²SCAN single point, 2 runs (6 atoms): 6 s (108 k-points) and 7 s (500 k-points) on 4 vCPUs (AMD EPYC).", "Our DFT code, r²SCAN single point with band energies, 3 runs (6 atoms): from 6 s (108 k-points, bands at 16 k-points) to 7 s (7×7×7 k-mesh, bands at 4 k-points) on 4 vCPUs (AMD EPYC), summing to 20 s.", "Our DFT code, HSE06 single point with band energies (6 atoms, 6×6×6 k-mesh, bands at 1 k-point): 26 s on 16 vCPUs (AMD EPYC).", "Our DFT code, r²SCAN DFPT Γ-point phonons, permittivity and Born charges with their ground state (6 atoms, 108 k-points, further k-points of its own for the field's response): 26 s on 4 vCPUs (AMD EPYC).", "pydefect, finite-size charge corrections, 16 runs: 2 to 3 s each on 4 vCPUs (AMD EPYC), summing to 45 s.", "Its runs, timed or not, include those on the perfect crystal, and the semilocal search for the defect's structures."]}}